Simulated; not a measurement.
{"formula": "C18H14N2O5", "space_group": "Cmc2_1", "property": "band gap", "method": {"name": "HSE06, without phonons or spin–orbit coupling, but for the values that name the coupling", "program": "dft", "known_error": ""}, "notes": ["Coordinates of k are in the reciprocal axes of the conventional cell."], "structure": {"cell": {"a": 36.35, "b": 6.713, "c": 5.905}, "sites": [["C", "8b", 0.0292, 0.2225, 0], ["C", "8b", 0.0661, 0.2378, 0.0889], ["C", "8b", 0.0726, 0.3094, 0.3076], ["C", "8b", 0.0956, 0.1784, 0.9524], ["C", "8b", 0.1083, 0.3217, 0.3882], ["C", "8b", 0.1311, 0.1899, 0.0344], ["C", "8b", 0.1377, 0.2604, 0.2532], ["C", "8b", 0.1762, 0.2577, 0.3372], ["C", "8b", 0.2155, 0.3003, 0.6481], ["H", "8b", 0.0497, 0.3504, 0.4155], ["H", "8b", 0.0902, 0.1214, 0.7843], ["H", "8b", 0.1135, 0.3771, 0.5571], ["H", "8b", 0.1542, 0.144, 0.931], ["H", "8b", 0.2129, 0.347, 0.8234], ["H", "8b", 0.2248, 0.1463, 0.6398], ["H", "8b", 0.2345, 0.3954, 0.5555], ["O", "4a", 0, 0.2562, 0.1379], ["O", "8b", 0.179, 0.3154, 0.5533], ["O", "8b", 0.2022, 0.204, 0.224], ["N", "8b", 0.019, 0.1778, 0.7947]], "relaxed_in": "r²SCAN+rVV10", "starting_structure": "a measured one from the Crystallography Open Database"}, "values": {"band_gap_eV": 3.48, "gap_type": "direct", "valence_top_at": "zone-boundary point k = (1, 0, 0)", "conduction_bottom_at": "zone-boundary point k = (1, 0, 0)", "least_direct_gap_eV": 3.48, "band_gap_with_spin_orbit_eV": 3.48}, "ground_state": {"method": "r²SCAN+rVV10", "program": "dft", "energy_above_hull_meV_per_atom": 249, "band_gap_eV": 2.79, "magnetic_order": "none"}, "notes_on_the_results": {"notes": ["Spin–orbit coupling doesn't change the gap in r²SCAN on this structure, and so is taken not to change HSE06's.", "The remaining notes are on the crystal's structure and ground state.", "Its volume ends 7% smaller than in the measured structure from which it began. The calculation leaves out thermal and zero-point expansion."]}, "run_times": {"this_property": ["HSE06 single point with band energies (78 atoms, 20 k-points, bands at 4 k-points): 1.8 min on 32 vCPUs (Intel Xeon).", "r²SCAN single point, 2 runs (78 atoms): 21 s (24 k-points) and 30 s (56 k-points) on 16 vCPUs (Intel Xeon).", "r²SCAN single point with band energies, 2 runs (78 atoms, 24 k-points): 25 s (bands at 12 k-points) and 51 s (bands at 31 k-points) on 16 vCPUs (Intel Xeon).", "r²SCAN+SOC single point with band energies (78 atoms, 24 k-points, with a search for the band edges over many further k-points): 5.3 min on 16 vCPUs (Intel Xeon).", "Together these used 2.9 vCPU-hours.", "Of these, the runs added for a study of the band edges with spin–orbit coupling (methods run: r²SCAN, r²SCAN+SOC) used 2.0 vCPU-hours.", "A calculation may also rest on runs that weren't added for it."]}}